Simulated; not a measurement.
{"step": "CH3C(CH)C(CH2)CH3* → CH3C(CH)C(CH)CH3* + H*", "face": "Ru(10-11)", "about": "Part of a network of reactions for the thermal atomic layer deposition of Ru on itself. The slab was cut from the crystal at rev-vdW-DF2's lattice (a = 2.711, c = 4.276 Å), and is 6.5 Å thick, with its lowest 50% of atoms held. In rev-vdW-DF2 its surface energy is 10% above that of the lowest face that was tried, (0001). In rev-vdW-DF2's tests of this slab with Cl, CO and an adatom, a finer k-mesh than the energies' moved an energy of adsorption by up to 0.02 eV (1.0%), a wider cell (where the site was the same) by 0.008 eV (0.4%), and more held layers by 0.09 eV (4.8%), where the percentages are of those energies' mean size.", "method": "Plane-wave PAW DFT in our DFT code. rev-vdW-DF2 made the structures and vibrations, from starts that learned potentials proposed, and r²SCAN+rVV10, optB88-vdW and RPBE are single points on those structures. optB88-vdW is close kin to rev-vdW-DF2, so their agreement shows little, and RPBE has no dispersion, so it binds large fragments too weakly. A star marks what is adsorbed. Each fragment is alone in its cell on a clean face, where a film that grows is crowded and rough. Energies are electronic, with no zero-point energy unless they say so. The slab is Ru56, with its lowest 28 atoms held, in a cell of 0.93 nm² by 25 Å, with a dipole correction. Its k-mesh is 2×2 shifted for structures and 3×3 for energies, which are extrapolated from a Gaussian smearing of 0.2 eV. Each energy had a search for lower electronic states. rev-vdW-DF2's also tested for a magnet, and the other methods have spin only where it found one. Wavenumbers are with the slab held still, so by the reduced mass the stretch of a bond to one of its atoms is too low, by up to about half where that atom is much the lighter. Reactants and products are each at their lowest found, and apart, from runs that aren't among those timed here. Atoms count as bonded within 1.22 times the sum of their covalent radii plus 0.1 Å, and hollows of different stacking aren't told apart.", "search": "The learned potential PET-MAD began 18 scans and 40 guesses with the bonds half made, and refined the lowest, which it also tried at 24 other places. Another learned potential climbed from 32 copies of the lowest tops. DFT tried 4 of the lowest paths, and a lower one may exist. Moves between sites and conformers are taken to be faster than the step. One calculator jumped between all these structures, which is the likely cause of any warning on its trajectory's energy.", "known_errors": ["Against 15 barriers of small molecules on Ru, Rh, Ir and NiAl, derived from measurements (three are those of functionals that match molecular beams, one of them RPBE), the mean absolute error was 0.41 eV (46% of the mean size) in rev-vdW-DF2, 0.50 (55%) in r²SCAN+rVV10, 0.35 (39%) in optB88-vdW and 0.16 (18%) in RPBE. On average rev-vdW-DF2 put the 7 from the gas 0.56 eV (77%) too low, the 5 splittings on the surface 0.29 eV (31%) too low and the 3 recombinations 0.28 eV (22%) too high. In rev-vdW-DF2, 29 differences between them of over 0.2 eV (0.87 on average) were 58% off, and 86% had the right sign. So rev-vdW-DF2 missed our pass mark (0.2 eV and 25%, with differences under 50% off and 85% right in sign). RPBE met it. Trends between faces are barely tested. No measured case had a halogen, a precursor or a large ligand, or was on Mo or a silicide.", "A random 162 steps were searched again on PET-MAD alone, about three times as hard and from another seed. In rev-vdW-DF2 its top was over 0.1 eV lower (about 14% of a typical barrier) in 24, and that much higher in 11. Only 10 of the lower ones were converged saddles that lead to the products, and those were at most 0.5 eV lower.", "As a test of the program alone, VASP made r²SCAN+rVV10 single points on the same structures for 1099 steps of smaller fragments without spin. Its barriers differed from our DFT code's by a mean 0.004 eV (0.6% of their mean size), and by at most 0.03."], "outcome": "The top is a saddle that was converged on DFT's forces, with a negative curvature along its mode. DFT relaxations from its two sides gave the structures before and after it. Those could stop at 0.05 eV/Å, so either may be a shelf and no true minimum.", "top_above_the_reactants_eV": {"rev-vdW-DF2": 0.3, "r²SCAN+rVV10": 0.31, "optB88-vdW": 0.33, "RPBE": 0.28, "range": "0.05 eV, 16% of their mean size (0.03 eV without RPBE)"}, "reaction_energy_eV": {"rev-vdW-DF2": -0.57, "r²SCAN+rVV10": -0.65, "optB88-vdW": -0.48, "RPBE": -0.52, "range": "0.17 eV, 31% of their mean size (0.17 eV without RPBE)", "signs": "agree"}, "rates": {"about": "By transition-state theory, at kT/h over the highest in free energy of the top and the two sides, with no tunnelling, diffusion or count of equivalent paths. Where two fragments meet, a constant is per site, and is to be multiplied by both coverages. The adsorbate's atoms vibrate harmonically on a rigid slab, with imaginary modes and those under 50 cm⁻¹ raised to that, which understates the entropy of what is loosely bound.", "°C": [200, 300, 400], "forward": {"rev-vdW-DF2_zero_point_change_to_the_top_eV": -0.09, "rev-vdW-DF2_prefactor_over_the_top_at_300_°C_per_s": "6.9e+12", "log10_rate_constant_per_s": {"rev-vdW-DF2": [10.6, 11.0, 11.3], "r²SCAN+rVV10": [10.4, 10.9, 11.2], "optB88-vdW": [10.3, 10.8, 11.1], "RPBE": [10.8, 11.2, 11.5], "range": [0.5, 0.4, 0.4], "range_without_RPBE": [0.3, 0.2, 0.2]}}, "backward": {"rev-vdW-DF2_zero_point_change_to_the_top_eV": 0.03, "rev-vdW-DF2_prefactor_over_the_top_at_300_°C_per_s": "9.2e+12", "log10_rate_constant_per_s": {"rev-vdW-DF2": [3.3, 5.0, 6.3], "r²SCAN+rVV10": [2.3, 4.2, 5.5], "optB88-vdW": [4.0, 5.6, 6.7], "RPBE": [4.1, 5.7, 6.8], "range": [1.8, 1.5, 1.3], "range_without_RPBE": [1.7, 1.4, 1.2]}}}, "in_rev-vdW-DF2": {"apart": {"CH3C(CH)C(CH2)CH3*": "C to 3 Ru; C to 1 Ru (×2); C to 2 Ru; H to 1 Ru", "CH3C(CH)C(CH)CH3*": "C to 3 Ru (×2); C to 1 Ru (×2); H to 1 Ru", "H*": "H to 3 Ru"}, "along_the_path": {"before": {"eV_against_the_top_on_the_structures_mesh": -0.26, "parting_C9–H11_Å": 1.15, "bonded": "C to 3 Ru; H to 1 Ru (×2); C to 1 Ru (×2); C to 2 Ru"}, "top": {"eV_against_the_top_on_the_structures_mesh": 0.0, "parting_C9–H11_Å": 1.56, "bonded": "C to 3 Ru; C to 1 Ru (×2); C to 2 Ru; H to 1 Ru"}, "after": {"eV_against_the_top_on_the_structures_mesh": -0.54, "parting_C9–H11_Å": 2.9, "bonded": "C to 3 Ru; C to 1 Ru (×2); C to 2 Ru; H to 2 Ru"}}, "at_the_top": {"bonds_to_the_slab_Å": {"C1–Ru(s)": [2.06, 2.13, 2.17], "C3–Ru(s)": [2.25], "C8–Ru(s)": [2.29], "C9–Ru(s)": [2.11, 2.14], "H11–Ru(s)": [1.67]}, "own_bonds_Å": {"C1–H2": 1.15, "C1–C3": 1.45, "C3–C4": 1.51, "C3–C8": 1.47, "C8–C9": 1.44, "C8–C12": 1.51}, "bader_charge_e": -0.68, "bader_charges_e": {"C1": -0.42, "C3": -0.06, "C4": 0.02, "C8": -0.07, "C9": -0.28, "C12": 0.03}, "work_function_eV": {"clean": 5.2, "with_it": 4.26}, "d_band_centre_of_the_bonded_atoms_when_clean_eV": -1.38, "largest_move_of_a_slab_atom_Å": 0.2, "wavenumbers_cm-1": "826i 87 124 140 210 237 250 273 297 321 371 455 484 498 542 569 617 687 710 866 930 959 979 1000 1034 1077 1131 1230 1298 1313 1344 1355 1414 1418 1430 1438 1828 2441 2900 2912 2951 2981 2999 3004 3020", "structure_Å": "C1 0.00 0.00 1.30; H2 -0.61 0.88 1.71; C3 -0.19 -1.27 1.97; C4 -1.37 -1.50 2.88; H5 -2.24 -0.89 2.57; H6 -1.12 -1.22 3.92; H7 -1.69 -2.55 2.87; C8 1.05 -2.03 2.16; C9 2.24 -1.42 1.63; H10 3.20 -1.62 2.12; H11 2.37 0.13 1.72; C12 1.13 -3.08 3.24; H13 0.34 -3.84 3.14; H14 1.01 -2.62 4.24; H15 2.10 -3.59 3.22; Ru(s) -0.57 1.42 -0.24; Ru(s) -0.58 -1.36 -0.25; Ru(s) 1.73 0.06 0.18; Ru(s) 1.69 -2.76 0.09"}}, "run_times": ["a search for a fragment's poses with the learned potential PET-MAD (71 atoms): 436 s on 16 vCPUs (Intel Xeon).", "a search for a step's saddles with the learned potential PET-MAD (71 atoms): 562 s on 16 vCPUs (AMD EPYC).", "rev-vdW-DF2 search for a saddle and its ends in our DFT code, with the learned potential PET-MAD choosing the steps, 2 runs (71 atoms): 420 to 2,011 s each on 16 vCPUs (Intel Xeon).", "rev-vdW-DF2 relaxation of a slab in our DFT code (56 atoms): 27 s on 16 vCPUs (AMD EPYC).", "rev-vdW-DF2 single point on a slab in our DFT code, with a search for lower electronic states, 3 runs (56 to 71 atoms): 19 to 386 s each on 16 vCPUs (AMD EPYC, Intel Xeon).", "r²SCAN+rVV10 single point on a slab in our DFT code, with a search for lower electronic states, 2 runs (56 to 71 atoms): 107 to 213 s each on 16 vCPUs (AMD EPYC).", "optB88-vdW single point on a slab in our DFT code, with a search for lower electronic states, 2 runs (56 to 71 atoms): 48 to 68 s each on 16 vCPUs (AMD EPYC, Intel Xeon).", "RPBE single point on a slab in our DFT code, with a search for lower electronic states, 2 runs (56 to 71 atoms): 29 to 52 s each on 16 vCPUs (AMD EPYC).", "searches for saddles and their ends with a learned potential, and not DFT (71 atoms): 14 s on one shared H100.", "rev-vdW-DF2 force constants of an adsorbate by finite differences in our DFT code, 3 runs (71 atoms): 590 to 1,017 s each on 16 vCPUs (Intel Xeon)."]}